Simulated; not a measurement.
{"formula": "MoRuP2", "space_group": "P6_3/mmc", "property": "electric field gradients and quadrupole couplings", "method": {"name": "r²SCAN", "program": "dft", "known_error": "In our tests on 74 crystals, 83 quadrupole couplings of various elements lay typically 10% from the measured ones, and within 25% four times in five, though small ones can be far off."}, "notes": ["The gradients are for atoms at rest. Vzz is the tensor's principal value of largest size. A coupling is the size of eQVzz/h, for the isotope's tabulated quadrupole moment Q (Stone, IAEA, INDC(NDS)-0833, 2021)."], "caution": "Some of these results are doubtful; see the notes after them.", "structure": {"cell": {"a": 3.34, "c": 11.811}, "sites": [["Mo", "2b", 0, 0, 0.25], ["Ru", "2a", 0, 0, 0], ["P", "4f", "1/3", "2/3", 0.1211]], "relaxed_in": "r²SCAN", "starting_structure": "a calculated one from the Alexandria database"}, "values": {"sites": {"Mo": {"Vzz_1e21_V_per_m2": -2.13, "asymmetry": 0.0, "Vzz_axis": "along c", "isotope": "95Mo", "quadrupole_coupling_size_MHz": 1.13, "highest_NQR_line_MHz": 0.34}, "Ru": {"Vzz_1e21_V_per_m2": 1.45, "asymmetry": 0.0, "isotope": "101Ru", "quadrupole_coupling_size_MHz": 16.1, "highest_NQR_line_MHz": 4.84}, "P": {"Vzz_1e21_V_per_m2": 0.72, "asymmetry": 0.0}}}, "ground_state": {"method": "r²SCAN", "program": "dft", "energy_above_hull_meV_per_atom": 95, "magnetic_order": "none"}, "notes_on_the_results": {"notes": ["By Löwdin's projections, Mo's d orbitals hold 5.48 electrons, and dxy + dx²−y² − (dxz + dyz)/2 − dz² is +0.14, with z along the axis of Vzz. These counts move charge from anions to cations, so they compare only between sites with like neighbours, and to about 0.03 electron. A positive imbalance makes Vzz more positive, but uneven p orbitals, which aren't counted, often outweigh it.", "At Ru and P, a coarser mesh of k-points may change the gradient by up to a quarter, or by 0.04 × 10²¹ V/m² where it is small."]}, "run_times": {"this_property": ["r²SCAN single point with electric field gradients (8 atoms, 4,032 k-points): 8 s on 16 vCPUs (Intel Xeon).", "r²SCAN single point with electric field gradients (8 atoms, 2,166 k-points): 17 s on 4 vCPUs (Intel Xeon).", "r²SCAN single point (8 atoms, 1,125 k-points): 16 s on 4 vCPUs (Intel Xeon).", "Together these used 4.3 vCPU-minutes."]}}